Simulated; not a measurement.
{"reaction": "Te(iPr)Cl → TeCl + iPr", "what": "Loss of iPr from chloro(isopropyl)tellurium as a radical, in the gas", "ligands": {"iPr": "isopropyl"}, "about": "Each species is calculated as one uncharged molecule in vacuum, in its lowest form found, whatever its form in a real solid, liquid or vapour. Molecules are chosen to fill series, and some have never been made.", "series": ["Loss of iPr from M(iPr)Cl as a radical, in the gas", "Loss of X from TeClX as a radical, in the gas", "Loss of iPr from Te(iPr)Z as a radical, in the gas"], "method": {"program": "The DFT code, in Gaussian basis sets, with all electrons and scalar relativity (X2C).", "structures": "Shapes, conformers and spins were searched with the learned potential OrbMol-v2. The lowest few of each spin were then relaxed in PBE0-D3(BJ), which also gave the harmonic vibrations. That used x2c-TZVPPall on C and H, and the energies' basis on other atoms.", "energies": "Single points on those structures, each with a search for lower electronic states, in x2c-TZVPPall (quadruple zeta from K on) with added diffuse functions, and with no counterpoise correction. Open shells are unrestricted, and so is a singlet where that lowers it. Each species has the spin that is lowest in ωB97M-V, which is the main method. ωB97M(2) is a double hybrid.", "CCSD(T)": "On restricted Hartree–Fock orbitals, in x2c-TZVPPall, plus MP2's change on going to x2c-QZVPPall with added diffuse functions. Hf to Hg instead have cc-pwCVTZ-PP and cc-pwCVQZ-PP, with core potentials. The valence is correlated, with any shells just under it, and the rest is frozen. It isn't extrapolated to a complete basis.", "thermal_terms": "An ideal gas at 1 bar, of rigid rotors with PBE0-D3(BJ)'s unscaled harmonic vibrations. The entropy of modes under about 100 cm⁻¹ is damped by Grimme's formula. Only one conformer counts, so entropies and free energies of floppy molecules are rough. All the methods share these terms, and the spin–orbit shift.", "charges_and_bond_orders": "Intrinsic charges and spin populations come from the DFT code's own form of intrinsic atomic orbitals, and bond orders are Wiberg–Mayer indices in similar orbitals.", "spin_orbit_coupling": "Its shift is that of self-consistent two-component PBE0, in a triple-zeta basis with spin–orbit core potentials on heavy atoms. A light degenerate radical has its first-order lowering instead, and a free F, Cl or Br atom has its hydride's shift plus that lowering (an atom's from the DFT code's built-in PBE atom)."}, "check_against_measurements": "On 36 measured main-group bond enthalpies (nearly all to H, halogens or alkyls, and none of them to Ga or In), ωB97M-V is off by a mean of 10 kJ/mol (3.1%), and passes the marks that were set beforehand. Its changes between like molecules are 18% off, and 40 of the 40 clear ones have the right sign. The other methods' mean errors are PBE0-D3(BJ) 4.7% on 39, r²SCAN-D4 5.4% on 39, ωB97M(2) 3.3%, CCSD(T) 3.3% on 38. Cases that the two ωB97M functionals were probably fitted to don't count for those.", "check_of_the_search": "Of 139 random reactions that were searched again, with 2.5 times the effort and other random starts, 0 of 263 species and 2 of 32 saddles came out over 4 kJ/mol lower. The largest fall in a barrier was 41 kJ/mol (13%). The reaction enthalpies moved by a mean of 0.1 kJ/mol (0.04%). That leaves out 1 whose repeat hadn't ended.", "doubts": ["TeCl has a degenerate ground state, whose spin–orbit lowering (about 22 kJ/mol to first order) is treated only roughly, and may be missed in part or wholly. Every method shares that error."], "products_less_reactants": {"enthalpy_at_298_K_kJ_per_mol": {"ωB97M-V": 202.5, "PBE0-D3(BJ)": 200.0, "r²SCAN-D4": 184.0, "ωB97M(2)": 216.2, "CCSD(T)": 214.9}, "agreement": "The 5 values agree on its sign. They span 32 kJ/mol, or 16% of ωB97M-V's.", "its_parts_kJ_per_mol": {"ωB97M-V electronic energy": 239.4, "spin–orbit shift": -25.4, "PBE0-D3(BJ) zero-point energy": -14.9, "heating to 298 K": 3.4}, "PBE0-D3(BJ)_entropy_at_298_K_J_per_mol_K": 168, "ωB97M-V_Gibbs_energy_at_1_bar_kJ_per_mol": {"298 K": 153, "500 K": 118, "700 K": 84}, "D3(BJ)_dispersion's_part_of_PBE0's_value_kJ_per_mol": 13.6}, "the_broken_bond_in_PBE0-D3(BJ)": {"ligand": "iPr", "distances_Å": {"Te–C": 2.159}, "bond_order": 0.93, "relaxed_force_constant_N_per_m": 186, "ligand's_intrinsic_charge_e": -0.07, "ligand's_Bader_charge_e": -0.11, "electronic_energy_to_part_the_unrelaxed_fragments_kJ_per_mol": 261, "their_relaxation_afterwards_kJ_per_mol": {"the rest": -1, "the ligand": -25}}, "ceilings_on_the_rate": {"method": "A rough ceiling, as no path was searched: the equilibrium constant, times the rate at which the two products would rejoin if every collision of hard spheres 5 Å across did so, and at most kT/h. A barrier to rejoining, a change of spin or the need to line up makes the real rate lower, perhaps by powers of ten. It's the forward rate alone, in the high-pressure limit, so a small molecule at a reactor's pressure can be far slower, and a surface far faster. The rates aren't checked against measurements, and an error of 10 kJ/mol changes one 8-fold at 300 °C. The methods share their entropies, whose error can be tenfold too, and isn't in the spread.", "200 °C": {"log10_of_the_rate_per_s": {"ωB97M-V": -3.7, "PBE0-D3(BJ)": -3.4, "r²SCAN-D4": -1.7, "ωB97M(2)": -5.2, "CCSD(T)": -5.1}, "spread_across_methods_in_powers_of_ten": 3.6, "in_ωB97M-V": {"set_by": "the products' parting", "ΔH_kJ_per_mol": 202, "log10_of_the_prefactor_of_exp(−ΔH/RT)_per_s": 18.6}}, "300 °C": {"log10_of_the_rate_per_s": {"ωB97M-V": 0.2, "PBE0-D3(BJ)": 0.4, "r²SCAN-D4": 1.8, "ωB97M(2)": -1.1, "CCSD(T)": -1.0}, "spread_across_methods_in_powers_of_ten": 2.9, "in_ωB97M-V": {"set_by": "the products' parting", "ΔH_kJ_per_mol": 202, "log10_of_the_prefactor_of_exp(−ΔH/RT)_per_s": 18.5}}, "400 °C": {"log10_of_the_rate_per_s": {"ωB97M-V": 2.9, "PBE0-D3(BJ)": 3.1, "r²SCAN-D4": 4.3, "ωB97M(2)": 1.8, "CCSD(T)": 1.9}, "spread_across_methods_in_powers_of_ten": 2.5, "in_ωB97M-V": {"set_by": "the products' parting", "ΔH_kJ_per_mol": 201, "log10_of_the_prefactor_of_exp(−ΔH/RT)_per_s": 18.5}}}, "species": [{"species": "Te(iPr)Cl", "name": "chloro(isopropyl)tellurium", "formula": "C3H7ClTe", "spin": "singlet", "starts_relaxed": {"by the learned potential": 24, "by DFT, until clearly higher": 2}, "in_PBE0-D3(BJ)": {"bonds_to_the_centre": [{"ligand": "iPr", "count": 1, "distances_Å": {"Te–C": 2.159}, "bond_order": 0.93, "relaxed_force_constant_N_per_m": 186, "ligand's_intrinsic_charge_e": -0.07}, {"ligand": "Cl", "count": 1, "distances_Å": {"Te–Cl": 2.34}, "bond_order": 0.88, "relaxed_force_constant_N_per_m": 229, "ligand's_intrinsic_charge_e": -0.34}], "angles_degrees": {"C–Te–Cl": [96]}, "centre's_charge_e": {"intrinsic": 0.4, "Bader": 0.6}, "dipole_moment_D": 2.84, "highest_filled_level_eV": -6.11, "orbital_gap_eV": 4.01, "zero_point_energy_kJ_per_mol": 248.3, "entropy_at_298_K_J_per_mol_K": 372, "strongest_harmonic_infrared_bands_[cm⁻¹,km/mol]": [[374, 28], [1177, 30], [1225, 33], [3034, 51], [3110, 21]], "atoms_Å": "Te 0.000 0.000 0.000; C 0.825 2.310 1.831; C -0.352 1.386 1.618; C -1.633 2.122 1.271; H 0.633 2.957 2.694; H 0.986 2.946 0.958; H 1.744 1.757 2.025; H -0.507 0.750 2.490; H -2.480 1.444 1.143; H -1.885 2.818 2.076; H -1.520 2.712 0.357; Cl 1.921 -0.969 0.920"}}, {"species": "TeCl", "name": "tellurium monochloride", "formula": "ClTe", "spin": "doublet", "⟨S²⟩_in_ωB97M-V": 0.753, "starts_relaxed": {"by the learned potential": 8, "by DFT, until clearly higher": 1}, "in_PBE0-D3(BJ)": {"bonds_to_the_centre": [{"ligand": "Cl", "count": 1, "distances_Å": {"Te–Cl": 2.31}, "bond_order": 1.04, "relaxed_force_constant_N_per_m": 254, "ligand's_intrinsic_charge_e": -0.27}], "centre's_charge_e": {"intrinsic": 0.27, "Bader": 0.44}, "centre's_intrinsic_spin_population": 0.92, "dipole_moment_D": 1.35, "highest_filled_level_eV": -6.43, "orbital_gap_eV": 2.1, "zero_point_energy_kJ_per_mol": 2.4, "entropy_at_298_K_J_per_mol_K": 253, "strongest_harmonic_infrared_bands_[cm⁻¹,km/mol]": [[394, 27]], "atoms_Å": "Te 0.000 0.000 0.000; Cl -0.025 -2.109 0.943"}}, {"species": "iPr", "name": "isopropyl radical", "formula": "C3H7", "smiles": "C[CH]C", "spin": "doublet", "⟨S²⟩_in_ωB97M-V": 0.754}], "run_times": ["search over shapes, conformers and spins, with the learned potential OrbMol-v2, 3 runs (2 to 12 atoms): 8 to 42 s each on 4 vCPUs (AMD EPYC, Intel Xeon).", "PBE0-D3(BJ) relaxations and vibrations, in the DFT code, 3 runs (2 to 12 atoms): 15 to 236 s each on 4 vCPUs (AMD EPYC).", "single points in four functionals, with PBE0's charges and bond orders, in the DFT code, 3 runs (2 to 12 atoms): 28 to 234 s each on 4 vCPUs (AMD EPYC).", "PBE0 single points without and with spin–orbit coupling, in the DFT code, 3 runs (2 to 12 atoms): 13 to 15 s each on 4 vCPUs (AMD EPYC).", "CCSD(T) in a triple-zeta basis, and MP2 in a quadruple-zeta one, in the DFT code (12 atoms): 61 s on 16 vCPUs (AMD EPYC).", "CCSD(T) in a triple-zeta basis, and MP2 in a quadruple-zeta one, in the DFT code (2 atoms): 16 s on 4 vCPUs (AMD EPYC).", "CCSD(T) in a triple-zeta basis, and MP2 in a quadruple-zeta one, in the DFT code (10 atoms): 24 s on 8 vCPUs (AMD EPYC).", "PBE0-D3(BJ) single points of the two unrelaxed fragments, in the DFT code (2 atoms): 10 s on 4 vCPUs (AMD EPYC)."]}